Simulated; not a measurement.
{"formula": "GeSb4S7", "space_group": "P2_1/m", "property": "point defect", "of": {"defect": "Sb on Ge's site"}, "method": {"name": "DD-RSH-CAM supercell at one k-point, with the atoms held where r²SCAN+rVV10 left them after a search in PBEsol, and corrected for its size", "program": "VASP 6.6.1, with our DFT code for the band gap and the permittivities, and pydefect 0.10.1 for the correction"}, "notes": ["Charges from +1 to −1 were calculated, in a supercell of 72 atoms whose images lie 11.3 Å apart. There, at one mean-value k-point, away from Γ, VASP relaxed eleven defect structures with PBEsol, and then, with r²SCAN+rVV10, the best at each charge that the defect held. A relaxation stops, often at its first step in the second functional, once it is predicted to gain under 4 meV more in the first or 8 meV in the second, and that gain is counted. One that runs out of steps may have up to 50 meV left. The size correction (after Kumagai and Oba) uses a static permittivity of 11 to 90 by axis.", "Only the nearest neighbours are listed, so longer bonds may be left out.", "The remaining notes are on the crystal's structure and ground state.", "The gap in r²SCAN+rVV10 is typically 20 to 30% too narrow, by our tests."], "caution": "Some of these results are doubtful; see the notes after them.", "structure": {"cell": {"a": 11.343, "b": 3.814, "c": 13.97, "beta": 104.97}, "sites": [["Ge", "2e", 0.1377, 0.25, 0.2924], ["Sb", "2e", 0.4245, 0.25, 0.8759], ["Sb", "2e", 0.555, 0.25, 0.613], ["Sb", "2e", 0.8378, 0.25, 0.0272], ["Sb", "2e", 0.8479, 0.25, 0.4515], ["S", "2e", 0.0099, 0.25, 0.6088], ["S", "2e", 0.026, 0.25, 0.8923], ["S", "2e", 0.261, 0.25, 0.4617], ["S", "2e", 0.3926, 0.25, 0.0434], ["S", "2e", 0.5409, 0.25, 0.3172], ["S", "2e", 0.7386, 0.25, 0.7524], ["S", "2e", 0.7467, 0.25, 0.1744]], "relaxed_in": "r²SCAN+rVV10", "starting_structure": "a guess, made by putting other elements into another crystal's structure, and relaxing or resizing it with learned potentials"}, "values": {"host_band_gap_eV": 1.6, "stable_charges": [1, -1], "further_charges_may_be_stable": true, "transition_levels": [{"charges": "+1/-1", "above_valence_band_eV": 1.53, "below_conduction_band_eV": 0.08}]}, "ground_state": {"method": "r²SCAN+rVV10", "program": "our DFT code", "energy_above_hull_meV_per_atom": 25, "magnetic_order": "none"}, "notes_on_the_results": {"notes": ["VASP then ran DD-RSH-CAM on three of the defect's structures and on the perfect cell, with the atoms held. Those are the states that were stable in r²SCAN or might become so, and the hybrid hasn't tested any other charge. The valence-band top is the perfect cell's highest level, moved by r²SCAN's step from its k-point to the true top, and the gap of 1.6 eV is DD-RSH-CAM's by our DFT code. These values leave out spin–orbit coupling, which narrows the ground state's gap by 0.03 eV. DD-RSH-CAM's share of exact exchange falls from 100% at short range to 9% at long range, which is the inverse of the crystal's electronic permittivity, and is half way between at 0.4 Å.", "As the Fermi level rises through the gap, the defect's charge goes from +1 to −1. (+1/−1) lies 1.53 eV above the valence-band top and 0.08 eV below the conduction-band bottom. It takes more than one electron at once, but there the charge 0 lies 0.07 eV higher by a hydrogen-like estimate, so near that a negative U isn't shown.", "Counting from the valence-band top, the study from r²SCAN+rVV10's energies, in HSE06's gap of 1.6 eV, has (+1/−1) at 1.46 eV. That puts (+1/−1) 0.17 eV below HSE06's conduction-band bottom.", "At a charge of +1, it has 4 S at 2.50 to 3.02 Å, where Ge had 4 S at 2.42 to 3.09 Å. At a charge of −1, it has 6 S at 2.66 to 3.24 Å, where Ge had 4 S at 2.42 to 3.09 Å, and lies 0.6 Å off the site.", "The level (+1/−1) lies so near the conduction-band bottom that the charge −1 may not be stable.", "The remaining notes are on the crystal's structure and ground state.", "Learned potentials relaxed some other structures of this formula and put them higher, and DFT didn't calculate them, so one may still be lower."], "on_the_method": {"known_error": "This sort of defect wasn't checked systematically, but donors' levels deeper than 0.1 eV were 0.4 eV from measured ones on average, and anion vacancies' 0.2 eV."}}, "run_times": {"this_property": ["Our DFT code, r²SCAN DFPT permittivity and Born charges with their ground state (24 atoms, 42 k-points, further k-points of its own for the field's response): 2.0 min on 16 vCPUs (AMD EPYC).", "Our DFT code, RPA@r²SCAN dielectric matrix at one q-point with its ground state (24 atoms, 2 k-points, 2,436 empty bands, 100 eV screening cutoff): 2.2 min on 16 vCPUs (AMD EPYC).", "Our DFT code, DD-RSH-CAM single point (24 atoms, 30 k-points): 5.3 min on 32 vCPUs (AMD EPYC).", "Our DFT code, DD-RSH-CAM's screened stand-in single point with band energies (24 atoms, 30 k-points, bands at 4 k-points): 5.4 min on 32 vCPUs (AMD EPYC).", "Our DFT code, r²SCAN single point (24 atoms, 18 k-points): 16 s on 4 vCPUs (AMD EPYC).", "Our DFT code, r²SCAN single point (24 atoms, 72 k-points): 10 s on 16 vCPUs (AMD EPYC).", "Our DFT code, r²SCAN single point with band energies, 3 runs (24 atoms): from 12 s (42 k-points, bands at 4 k-points) to 15 s (18 k-points, bands at 26 k-points) on 16 vCPUs (AMD EPYC), summing to 42 s.", "Our DFT code, HSE06 single point with band energies (24 atoms, 30 k-points, bands at 4 k-points): 5.1 min on 32 vCPUs (AMD EPYC).", "Our DFT code, r²SCAN DFPT Γ-point phonons, permittivity and Born charges with their ground state (24 atoms, 42 k-points, further k-points of its own for the field's response): 3.6 min on 16 vCPUs (AMD EPYC).", "Our DFT code, r²SCAN DFPT Γ-point phonons with their ground state (24 atoms, 160 k-points): 11 min on 16 vCPUs (AMD EPYC).", "pydefect, finite-size charge corrections, 12 runs: 2 to 4 s each on 4 vCPUs (Intel Xeon), summing to 33 s.", "Its runs, timed or not, include those on the perfect crystal, and the semilocal search for the defect's structures."]}}